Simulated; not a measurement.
{"series": "Wet etching by water, with 3 further water molecules: Ge–SiH₃, with OH or F on the centre", "what_changes": "the number of F groups on the centre", "about": "These values are gathered from the members' own records, and the series may have further members that aren't given here. A pair of members is compared in the methods that have both. The methods disagree on it if two put it in opposite orders, each by more than any stated margin, and it's otherwise too close to tell if one is within that margin. Signs are counted likewise. A percentage is null where the mean size is within the margin. Agreement between methods doesn't show that they're right.", "quantities": [{"quantity": "the free-energy barrier at 25 °C, in kJ/mol, as the largest rise from the separate reactants, their complex or an intermediate", "methods_and_checks": ["Each cluster is a free molecule, whose name gives the bond that breaks after a dash, or as atoms 1 and 2 of its SMILES, and one step's rate isn't a film's etch rate. The functionals' values are def2-TZVPD single points by PySCF 2.15.1, in SMD water unless another continuum is named, on B3LYP-D4's structures, which a learned potential proposed, and with B3LYP-D4's vibrations. Any CCSD(T) is Psi4 1.11's DLPNO, with MP2's correction to the basis limit and ωB97M-V's solvation. The separate reactants are the cluster alone, and the etchant with its waters, each at 1 mol/L but for water, which is pure. Every method's barrier is along the path whose top is the lowest found by ωB97M-V, though it may start from a minimum beside that path, and every method's highest free energy is on that same path, which needn't be the lowest by the other methods. These calculations missed their check against measurements. ωB97M-V's barriers are 13 kJ/mol (17%) off on average for molecules in water, and order 49 of 53 clearly different pairs rightly, but its differences are about as far off as the measured ones are large. Against films' etch rates it's 27 kJ/mol (30%) off for Si, Ge and their compounds, and 44 (54%) too low for metals' oxides. It orders only 24 of 35 clear pairs of films rightly, and wrongly makes nitride faster than silica in dilute HF, and Ge slower than Si in H₂O₂."], "members": [{"member": "Ge(OH)₃–SiH₃", "note": "Associative.", "ωB97M-V": 171.9, "PBE0-D3(BJ)": 162.8, "r²SCAN-D4": 159.8, "LC-ωPBE-D3(BJ)": 181.9, "ωB97M-V in C-PCM": 182.3}, {"member": "Ge(OH)₂F–SiH₃", "note": "Associative. Its record lists a doubt.", "ωB97M-V": 187.0, "PBE0-D3(BJ)": 173.5, "r²SCAN-D4": 171.6, "LC-ωPBE-D3(BJ)": 194.3, "ωB97M-V in C-PCM": 200.5}, {"member": "Ge(OH)F₂–SiH₃", "note": "Associative.", "ωB97M-V": 194.6, "PBE0-D3(BJ)": 185.8, "r²SCAN-D4": 162.3, "LC-ωPBE-D3(BJ)": 194.2, "ωB97M-V in C-PCM": 198.0}, {"member": "GeF₃–SiH₃", "note": "Associative.", "ωB97M-V": 189.7, "PBE0-D3(BJ)": 179.8, "r²SCAN-D4": 156.6, "LC-ωPBE-D3(BJ)": 186.4, "ωB97M-V in C-PCM": 192.5}], "agreement": {"margin": 4.0, "all methods": {"on_each_member's_sign": {"agree": 4, "disagree": 0}, "on_each_pair's_order": {"agree": 2, "disagree": 2, "too_close_to_tell": 2}}, "PBE0-D3(BJ) against ωB97M-V": {"on_each_member's_sign": {"agree": 4, "disagree": 0}, "on_each_pair's_order": {"agree": 5, "disagree": 0, "too_close_to_tell": 1}, "mean_difference": -10.3, "mean_absolute_difference_as_percent_of_the_mean_size": 5.6, "mean_absolute_difference_in_changes_between_members_as_percent_of_their_mean_size": 21.0}, "r²SCAN-D4 against ωB97M-V": {"on_each_member's_sign": {"agree": 4, "disagree": 0}, "on_each_pair's_order": {"agree": 2, "disagree": 1, "too_close_to_tell": 3}, "mean_difference": -23.2, "mean_absolute_difference_as_percent_of_the_mean_size": 12.5, "mean_absolute_difference_in_changes_between_members_as_percent_of_their_mean_size": 112.9}, "LC-ωPBE-D3(BJ) against ωB97M-V": {"on_each_member's_sign": {"agree": 4, "disagree": 0}, "on_each_pair's_order": {"agree": 4, "disagree": 0, "too_close_to_tell": 2}, "mean_difference": 3.4, "mean_absolute_difference_as_percent_of_the_mean_size": 2.8, "mean_absolute_difference_in_changes_between_members_as_percent_of_their_mean_size": 67.2}, "ωB97M-V in C-PCM against ωB97M-V": {"on_each_member's_sign": {"agree": 4, "disagree": 0}, "on_each_pair's_order": {"agree": 4, "disagree": 0, "too_close_to_tell": 2}, "mean_difference": 7.53, "mean_absolute_difference_as_percent_of_the_mean_size": 4.1, "mean_absolute_difference_in_changes_between_members_as_percent_of_their_mean_size": 55.2}}}, {"quantity": "the path's highest free energy above the separate reactants at 25 °C, in kJ/mol", "methods_and_checks": ["Each cluster is a free molecule, whose name gives the bond that breaks after a dash, or as atoms 1 and 2 of its SMILES, and one step's rate isn't a film's etch rate. The functionals' values are def2-TZVPD single points by PySCF 2.15.1, in SMD water unless another continuum is named, on B3LYP-D4's structures, which a learned potential proposed, and with B3LYP-D4's vibrations. Any CCSD(T) is Psi4 1.11's DLPNO, with MP2's correction to the basis limit and ωB97M-V's solvation. The separate reactants are the cluster alone, and the etchant with its waters, each at 1 mol/L but for water, which is pure. Every method's barrier is along the path whose top is the lowest found by ωB97M-V, though it may start from a minimum beside that path, and every method's highest free energy is on that same path, which needn't be the lowest by the other methods. These calculations missed their check against measurements. ωB97M-V's barriers are 13 kJ/mol (17%) off on average for molecules in water, and order 49 of 53 clearly different pairs rightly, but its differences are about as far off as the measured ones are large. Against films' etch rates it's 27 kJ/mol (30%) off for Si, Ge and their compounds, and 44 (54%) too low for metals' oxides. It orders only 24 of 35 clear pairs of films rightly, and wrongly makes nitride faster than silica in dilute HF, and Ge slower than Si in H₂O₂."], "members": [{"member": "Ge(OH)₃–SiH₃", "ωB97M-V": 171.9, "PBE0-D3(BJ)": 162.8, "r²SCAN-D4": 159.8, "LC-ωPBE-D3(BJ)": 181.9, "ωB97M-V in C-PCM": 182.3}, {"member": "Ge(OH)₂F–SiH₃", "ωB97M-V": 187.0, "PBE0-D3(BJ)": 173.5, "r²SCAN-D4": 171.6, "LC-ωPBE-D3(BJ)": 194.3, "ωB97M-V in C-PCM": 200.5}, {"member": "Ge(OH)F₂–SiH₃", "ωB97M-V": 194.6, "PBE0-D3(BJ)": 185.8, "r²SCAN-D4": 162.3, "LC-ωPBE-D3(BJ)": 194.2, "ωB97M-V in C-PCM": 198.0}, {"member": "GeF₃–SiH₃", "ωB97M-V": 189.7, "PBE0-D3(BJ)": 179.8, "r²SCAN-D4": 156.6, "LC-ωPBE-D3(BJ)": 186.4, "ωB97M-V in C-PCM": 192.5}], "agreement": {"margin": 4.0, "all methods": {"on_each_member's_sign": {"agree": 4, "disagree": 0}, "on_each_pair's_order": {"agree": 2, "disagree": 2, "too_close_to_tell": 2}}, "PBE0-D3(BJ) against ωB97M-V": {"on_each_member's_sign": {"agree": 4, "disagree": 0}, "on_each_pair's_order": {"agree": 5, "disagree": 0, "too_close_to_tell": 1}, "mean_difference": -10.3, "mean_absolute_difference_as_percent_of_the_mean_size": 5.6, "mean_absolute_difference_in_changes_between_members_as_percent_of_their_mean_size": 21.0}, "r²SCAN-D4 against ωB97M-V": {"on_each_member's_sign": {"agree": 4, "disagree": 0}, "on_each_pair's_order": {"agree": 2, "disagree": 1, "too_close_to_tell": 3}, "mean_difference": -23.2, "mean_absolute_difference_as_percent_of_the_mean_size": 12.5, "mean_absolute_difference_in_changes_between_members_as_percent_of_their_mean_size": 112.9}, "LC-ωPBE-D3(BJ) against ωB97M-V": {"on_each_member's_sign": {"agree": 4, "disagree": 0}, "on_each_pair's_order": {"agree": 4, "disagree": 0, "too_close_to_tell": 2}, "mean_difference": 3.4, "mean_absolute_difference_as_percent_of_the_mean_size": 2.8, "mean_absolute_difference_in_changes_between_members_as_percent_of_their_mean_size": 67.2}, "ωB97M-V in C-PCM against ωB97M-V": {"on_each_member's_sign": {"agree": 4, "disagree": 0}, "on_each_pair's_order": {"agree": 4, "disagree": 0, "too_close_to_tell": 2}, "mean_difference": 7.53, "mean_absolute_difference_as_percent_of_the_mean_size": 4.1, "mean_absolute_difference_in_changes_between_members_as_percent_of_their_mean_size": 55.2}}}, {"quantity": "the free energy of the whole reaction with the neutral reagent, between separate molecules with no explicit water at 25 °C, in kJ/mol", "methods_and_checks": ["Each cluster is a free molecule, whose name gives the bond that breaks after a dash, or as atoms 1 and 2 of its SMILES, and one step's rate isn't a film's etch rate. The functionals' values are def2-TZVPD single points by PySCF 2.15.1, in SMD water unless another continuum is named, on B3LYP-D4's structures, which a learned potential proposed, and with B3LYP-D4's vibrations. Any CCSD(T) is Psi4 1.11's DLPNO, with MP2's correction to the basis limit and ωB97M-V's solvation. The separate reactants are the cluster alone, and the etchant with its waters, each at 1 mol/L but for water, which is pure.", "Against eight measured equilibria, ωB97M-V's net reactions are 28 kJ/mol (109%) too favourable for the four in which HF replaces a borate's OH, and 6 (47%) off on average for the rest."], "members": [{"member": "Ge(OH)₃–SiH₃", "ωB97M-V": -31.9, "PBE0-D3(BJ)": -18.5, "r²SCAN-D4": -29.5, "LC-ωPBE-D3(BJ)": -26.4, "CCSD(T)": -27.9, "ωB97M-V in C-PCM": -35.8}, {"member": "Ge(OH)₂F–SiH₃", "ωB97M-V": -21.8, "PBE0-D3(BJ)": -9.7, "r²SCAN-D4": -20.4, "LC-ωPBE-D3(BJ)": -16.9, "CCSD(T)": -18.7, "ωB97M-V in C-PCM": -24.5}, {"member": "Ge(OH)F₂–SiH₃", "ωB97M-V": -9.3, "PBE0-D3(BJ)": 1.4, "r²SCAN-D4": -9.9, "LC-ωPBE-D3(BJ)": -5.5, "CCSD(T)": -7.0, "ωB97M-V in C-PCM": -11.2}, {"member": "GeF₃–SiH₃", "ωB97M-V": 4.5, "PBE0-D3(BJ)": 13.8, "r²SCAN-D4": 1.9, "LC-ωPBE-D3(BJ)": 7.6, "CCSD(T)": 5.2, "ωB97M-V in C-PCM": 4.0}], "agreement": {"margin": 4.0, "all methods": {"on_each_member's_sign": {"agree": 2, "disagree": 0, "too_close_to_tell": 2}, "on_each_pair's_order": {"agree": 6, "disagree": 0}}, "PBE0-D3(BJ) against ωB97M-V": {"on_each_member's_sign": {"agree": 3, "disagree": 0, "too_close_to_tell": 1}, "on_each_pair's_order": {"agree": 6, "disagree": 0}, "mean_difference": 11.4, "mean_absolute_difference_as_percent_of_the_mean_size": 67.4, "mean_absolute_difference_in_changes_between_members_as_percent_of_their_mean_size": 11.3}, "r²SCAN-D4 against ωB97M-V": {"on_each_member's_sign": {"agree": 3, "disagree": 0, "too_close_to_tell": 1}, "on_each_pair's_order": {"agree": 6, "disagree": 0}, "mean_difference": 0.15, "mean_absolute_difference_as_percent_of_the_mean_size": 10.4, "mean_absolute_difference_in_changes_between_members_as_percent_of_their_mean_size": 14.0}, "LC-ωPBE-D3(BJ) against ωB97M-V": {"on_each_member's_sign": {"agree": 4, "disagree": 0}, "on_each_pair's_order": {"agree": 6, "disagree": 0}, "mean_difference": 4.33, "mean_absolute_difference_as_percent_of_the_mean_size": 25.6, "mean_absolute_difference_in_changes_between_members_as_percent_of_their_mean_size": 6.8}, "CCSD(T) against ωB97M-V": {"on_each_member's_sign": {"agree": 4, "disagree": 0}, "on_each_pair's_order": {"agree": 6, "disagree": 0}, "mean_difference": 2.53, "mean_absolute_difference_as_percent_of_the_mean_size": 15.0, "mean_absolute_difference_in_changes_between_members_as_percent_of_their_mean_size": 8.8}, "ωB97M-V in C-PCM against ωB97M-V": {"on_each_member's_sign": {"agree": 3, "disagree": 0, "too_close_to_tell": 1}, "on_each_pair's_order": {"agree": 6, "disagree": 0}, "mean_difference": -2.25, "mean_absolute_difference_as_percent_of_the_mean_size": 13.3, "mean_absolute_difference_in_changes_between_members_as_percent_of_their_mean_size": 9.0}}}]}